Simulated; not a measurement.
{"formula": "Na2Te2O5", "space_group": "C2/c", "property": "point defect", "of": {"defect": "C on O's site", "site": ["O", "8f", 0.1459, 0.4958, 0.248]}, "method": {"name": "HSE06 supercell at one k-point, with the atoms held where r²SCAN left them after a search in PBEsol, and corrected for its size", "program": "VASP 6.6.1, with our DFT code for the band gap and the permittivities, and pydefect 0.10.1 for the correction"}, "notes": ["Only the nearest neighbours are listed, so longer bonds may be left out.", "The remaining notes are on the crystal's structure and ground state.", "The gap in r²SCAN is typically 20 to 30% too narrow, by our tests."], "caution": "Some of these results are doubtful; see the notes after them.", "structure": {"cell": {"a": 23.513, "b": 4.894, "c": 9.741, "beta": 102.63}, "sites": [["Na", "8f", 0.0511, 0.0174, 0.4111], ["Na", "8f", 0.1709, 0.0068, 0.706], ["Te", "8f", 0.06, 0.4954, 0.1779], ["Te", "8f", 0.1896, 0.4114, 0.4537], ["O", "8f", 0.046, 0.47, 0.861], ["O", "8f", 0.0523, 0.1194, 0.1549], ["O", "8f", 0.1459, 0.4958, 0.248], ["O", "8f", 0.1475, 0.0989, 0.4621], ["O", "8f", 0.2469, 0.252, 0.3654]], "relaxed_in": "r²SCAN", "starting_structure": "a measured one from the Crystallography Open Database"}, "values": {"host_band_gap_eV": 4.09, "stable_charges": [3, 2, -2], "further_charges_may_be_stable": true, "transition_levels": [{"charges": "+3/+2", "above_valence_band_eV": 0.35, "below_conduction_band_eV": 3.74}, {"charges": "+2/-2", "above_valence_band_eV": 2.85, "below_conduction_band_eV": 1.24}]}, "ground_state": {"method": "r²SCAN", "program": "our DFT code", "energy_above_hull_meV_per_atom": 0, "magnetic_order": "none"}, "notes_on_the_results": {"notes": ["Charges from +4 to −2 were calculated, in a supercell of 72 atoms whose images lie 9.8 Å apart. There, at one mean-value k-point, away from Γ, VASP relaxed 30 defect structures with PBEsol, and then, with r²SCAN, the best at each charge that the defect held. A relaxation stops, often at its first step in the second functional, once it is predicted to gain under 4 meV more in the first or 8 meV in the second, and that gain is counted. One that runs out of steps may have up to 50 meV left. The size correction (after Kumagai and Oba) uses a static permittivity of 6 to 40 by axis. Of three sites it is on the one that is lowest at a charge of −2, by 0.39 and 0.96 eV in PBEsol. Its other charges were started only there, and on another site its levels may differ. Of the five sites that O has, only three were calculated.", "VASP then ran HSE06 on seven of the defect's structures and on the perfect cell, with the atoms held. Those are the states that were stable in r²SCAN or might become so, and the hybrid hasn't tested any other charge. The valence-band top is the perfect cell's highest level, moved by r²SCAN's step from its k-point to the true top, and the gap of 4.1 eV is HSE06's by our DFT code. These values leave out spin–orbit coupling, which narrows the ground state's gap by 0.04 eV.", "As the Fermi level rises through the gap, the defect's charge goes from +3 to +2, then −2. (+3/+2) lies 0.35 eV above the valence-band top and 3.74 eV below the conduction-band bottom. (+2/−2) lies 2.85 eV above the valence-band top and 1.24 eV below the conduction-band bottom. It takes more than one electron at once (negative U), and there the charge +1 lies 0.06 eV higher, 0 lies 0.01 eV higher and −1 lies 0.19 eV higher.", "Counting from the valence-band top, the study from r²SCAN's energies, in the same gap, has (+4/+3) at 0.07 eV; (+3/+2) at 0.39 eV; (+2/0) at 2.63 eV; (0/−2) at 2.66 eV.", "At a charge of −2, it has 3 Te at 2.06 to 2.11 Å and 2 Na at 2.69 Å, where O had 2 Te at 1.99 to 2.08 Å and 2 Na at 2.57 Å, and lies 0.5 Å off the site, and one O atom has moved 0.7 Å away from the defect's site. At a charge of +2, it has 2 O at 1.27 Å, 1 Te at 2.13 Å and 1 Na at 2.77 Å, where O had 2 Te at 1.99 to 2.08 Å and 2 Na at 2.57 Å (of which 1 Na is now 3.10 Å away and 1 Te is now 3.43 Å away), and lies 1.4 Å off the site, and 2 O atoms have moved 2.5 to 2.6 Å off their sites. At a charge of +3, with one unpaired electron and 59% of the atoms' spin on one Te, it has 2 O at 1.25 Å and 1 Te at 2.22 Å, where O had 2 Te at 1.99 to 2.08 Å and 2 Na at 2.57 Å (of which 2 Na are now 2.88 to 3.17 Å away and 1 Te is now 3.38 Å away), and lies 1.3 Å off the site, and 2 O atoms have moved 2.4 to 2.6 Å off their sites.", "At a charge of +4, HSE06 leaves a force of 1.3 eV/Å, net of any in the perfect cell, on an atom of a localised state that misses being stable by 0.05 eV, so that state might gain up to some tenths of an eV by relaxing.", "In the study in r²SCAN, the last hole at a charge of +3 is bound hardly more deeply, if at all, than one that traps itself in the perfect crystal, which gains 0.44 eV with its self-interaction avoided. So it may belong or pass to the host, and that charge may not be stable. HSE06 often makes so wide a gap too narrow, by a few tenths of an eV or, in the widest, by over 2 eV, so levels may lie further from one edge or both than is given, and one just inside the true gap may be missed."], "on_the_method": {"known_error": "Only two deep acceptors' levels were checked, which were 0.06 and 0.13 eV deeper than measured."}}, "run_times": {"this_property": ["Our DFT code, r²SCAN single point (36 atoms, 25 k-points): 34 s on 4 vCPUs (Intel Xeon Platinum 8259CL).", "Our DFT code, HSE06 single point with band energies (36 atoms, 10 k-points, bands at 4 k-points): 4.7 min on 16 vCPUs (Intel Xeon).", "Our DFT code, r²SCAN single point with band energies (36 atoms, 36 k-points, bands at 4 k-points): 36 s on 4 vCPUs (Intel Xeon 6975P-C).", "Our DFT code, r²SCAN DFPT Γ-point phonons, permittivity and Born charges with their ground state (36 atoms, 25 k-points, further k-points of its own for the field's response): 8 s on one H100 GPU.", "pydefect, finite-size charge corrections, 36 runs: 2 to 4 s each on 4 vCPUs, summing to 86 s.", "Its runs, timed or not, include those on the perfect crystal, and the semilocal search for the defect's structures."]}}